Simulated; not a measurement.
{"subject": "Diffusion of one Ru adatom on one layer of pseudomorphic Cu on Ta(110)", "series": ["Adatoms on one layer of pseudomorphic Cu on Ta(110), in which the adatom changes", "Ru adatoms on Ta(110), with a pseudomorphic cap beneath them, in which the cap changes"], "substrate": "The cell has Cu₁₆Ta₄₈ and one adatom, in 11.41 × 11.41 Å at 109°, and is 22.5 Å high. It was cut from the bcc crystal (a = 3.294 Å in r²SCAN+rVV10), with close-packed rows along x, and its lowest 32 atoms are held. The added element's arrangement is a chosen model, begun on the sites that continue the metal's own stacking, and wasn't compared with others, such as mixed, clustered or misfitted ones. The clean slab was relaxed in each semilocal method, also from one random shake, which found nothing lower by over 0.02 eV. No other reconstruction was tried, whatever the real face does.", "method": {"r²SCAN+rVV10": "Plane-wave PAW in the DFT code, with a cutoff of 450 eV (the middle of a smooth one), 3 × 3 k-points centred on Γ, Gaussian smearing of 0.15 eV extrapolated to zero, and a dipole correction. Sites and saddles were run without spin, unless a test of each found a lower magnetic state. Each site and saddle is converged to 0.03 eV/Å on DFT's own forces, and each saddle's DFT curvature along its path is negative or nearly zero, unless a doubt says otherwise. Forces had an SCF tolerance of 1e-6 eV an atom, which is looser than the default. Each energy had the default, and the program's search for lower electronic states.", "PBEsol": "Converged in the same way at its own lattice constant (-0.4%), with a cutoff of 420 eV. Its points began at r²SCAN+rVV10's, and it had no search of its own for other sites or paths.", "RPBE": "Converged in the same way at its own lattice constant (+1.4%), with a cutoff of 420 eV. Its points began at r²SCAN+rVV10's, and it had no search of its own for other sites or paths.", "search": "The learned potential PET-MAD-S v1.6.0, corrected to this case's 49 r²SCAN+rVV10 points, proposed the structures. From 6 unlike places it found 0 sites and traced 0 paths between sites. Exchange with the surface's atoms isn't covered. Every energy here is DFT's, but which sites a saddle joins, and the stability of each point in other directions, rest on that corrected potential.", "left_out": "The energies have no zero-point or thermal part, and no spin–orbit coupling. The cell is neutral, and the surface has no defects but those named."}, "known_errors": ["No measurement on a strained, capped, alloyed or partly covered metal was compared. Against 87 measured barriers on flat faces, mostly of metals, r²SCAN+rVV10's median error is 26% (0.08 eV), more often too high than too low, which misses our mark of 20%. Between cases that share an adatom or a substrate and differ by over 0.1 eV, it has the right order in 169 of 186 pairs, with a mean error of 47% of the mean difference. The measurements have errors too, and those of different laboratories sometimes differ severalfold. On the 67 that all three have, the median errors are 25% in r²SCAN+rVV10, 26% in PBEsol and 19% in RPBE.", "Against 26 measured adsorption energies of metal atoms, nearly all on metals, r²SCAN+rVV10's median error is 26% (0.53 eV; always guessing the measured median gives 15%), and it binds too strongly in 21. That misses our mark of 10%.", "A harder search from other starts, begun on another potential, was made for 24 random cases of this sort. It changed none of 31 barriers by over 0.03 eV, and 2 more had a value in only one of the searches. Rearranged structures are only met by chance, and it met one over 0.1 eV below the usual search's lowest in 1 of those cases. In one its lowest site was 1.6 eV (20%) higher.", "In 15 random cases on flat metals, two more layers with a finer k-mesh and more vacuum changed barriers by a mean of 0.01 eV (2% of their mean size) and at most 0.03 eV, and adsorption energies by a mean of 0.04 eV (1% or less of their mean size) and at most 0.14 eV. In 1 case the larger cell gave no barrier. In one more the two cells' lowest sites were unlike structures, 2.8 eV apart.", "In 11 random cases on flat metals, a wider cell changed barriers by a mean of 0.01 eV (3% of their mean size) and at most 0.07 eV, and adsorption energies by a mean of 0.04 eV (1% of their mean size) and at most 0.11 eV. In one more the two cells' lowest sites were unlike structures, 1.1 eV apart."], "meanings": "An adsorption energy is from the clean slab and the free atom, and is negative where the atom binds. A barrier for hopping is the highest saddle on the lowest route that was found from the adatom's lowest site to a copy of it, less that site's energy. A structure counts as rearranged, and not as a site, if an atom of the slab has left its place, or if the adatom lies over 2 Å below where it would touch the slab from above (by covalent radii).", "doubts": ["Some of these results are doubtful; see the notes after them."], "energies_eV": {"adsorption energy in the rearranged structure": {"r²SCAN+rVV10": -7.143, "PBEsol": -8.072, "RPBE": -6.063}}, "not_found": ["r²SCAN+rVV10 has no barrier for hopping in the easiest direction, as the starts that were followed sank or reacted on the learned potential. That is no proof that DFT has no site on the surface."], "agreement_between_methods": ["They agree on the sign of each energy that more than one of them gives."], "sites_and_saddles_in_r²SCAN+rVV10": {"rearranged structure": {"nearest_neighbours_A": "2 Ta at 2.49, 2 Cu at 2.68, 2 Cu at 2.77, 1 Ta at 2.81", "height_over_the_clean_slab's_outermost_atom_A": -0.08, "most_displaced_atom_of_the_slab": "Cu, by 2.81 Å, with its neighbours 1 Cu at 2.38, 1 Cu at 2.49, 1 Ta at 2.54, 1 Cu at 2.60, 1 Cu at 2.68, 1 Ru at 2.68, 1 Ta at 2.88, 1 Ta at 2.89 Å", "adatom's_Bader_charge_e": -0.73, "adatom's_Hirshfeld_moment_muB": 0.0, "change_in_the_work_function_eV": 0.27, "atoms_around_the_adatom_A": "Ru 0.00 0.00 0.00; Ta 0.73 1.45 -1.89; Ta -1.12 -1.18 -1.89; Cu 2.60 0.61 0.15; Cu 0.30 -2.66 0.14; Cu -2.76 0.11 0.10; Cu -1.02 2.57 0.10; Ta 1.68 -1.19 -1.91; Cu 2.49 -1.75 0.41; Ta -2.11 1.49 -1.93; Cu -2.18 -2.44 0.12; Cu 1.57 2.88 0.12; Ta -0.17 0.12 -4.18"}}, "clean_surface": {"work_function_eV": {"r²SCAN+rVV10": 3.74, "PBEsol": 3.87, "RPBE": 3.55}, "top_layer's_d_band_centre_from_the_Fermi_level_eV": {"r²SCAN+rVV10": {"Cu": -2.91}}}, "free_atom": {"moment_muB": {"r²SCAN+rVV10": 4.0, "PBEsol": 4.0, "RPBE": 4.0}}, "notes_on_the_results": {"doubts": ["At the rearranged structure an atom far from the adatom has moved by 0.4 Å, so its energy probably depends on the cell's size."]}, "run_times": ["r²SCAN+rVV10 relaxation of a bulk metal in the DFT code (1 atoms): 12 s on 8 vCPUs (AMD EPYC).", "r²SCAN+rVV10 relaxation of a clean slab (64 atoms): 1,079 s on 16 vCPUs (AMD EPYC).", "search for sites and paths on the learned potential PET-MAD-S v1.6.0 (65 atoms): 269 s on 8 vCPUs (Intel Xeon).", "r²SCAN+rVV10 single points that steer the search in the DFT code, 5 runs (65 atoms): 173 to 651 s each on 16 vCPUs (AMD EPYC, Intel Xeon).", "search for sites and paths on the learned potential PET-MAD-S v1.6.0, corrected to the DFT points so far, 3 runs (65 atoms): 92 to 320 s each on 8 vCPUs (AMD EPYC, Intel Xeon).", "r²SCAN+rVV10 points that settle a minimum, and its search for lower states, in the DFT code, 3 runs (65 atoms): 3,227 to 4,380 s each on 16 vCPUs (Intel Xeon).", "r²SCAN+rVV10 points that settle a saddle, and its search for lower states, in the DFT code, 3 runs (65 atoms): 540 to 3,982 s each on 16 vCPUs (AMD EPYC, Intel Xeon).", "r²SCAN+rVV10 single point of a clean slab, with the search for lower states, in the DFT code (64 atoms): 876 s on 16 vCPUs (AMD EPYC).", "r²SCAN+rVV10 states of a free atom in the DFT code (1 atoms): 40 s on 8 vCPUs (AMD EPYC).", "PBEsol relaxation of a bulk metal in the DFT code (1 atoms): 8 s on 8 vCPUs (AMD EPYC).", "PBEsol relaxation of a clean slab, 2 runs (64 atoms): 36 to 366 s each on 16 vCPUs (AMD EPYC).", "PBEsol single point of a clean slab, with the search for lower states, in the DFT code (64 atoms): 456 s on 16 vCPUs (AMD EPYC).", "PBEsol states of a free atom in the DFT code (1 atoms): 14 s on 8 vCPUs (AMD EPYC).", "PBEsol points that settle a minimum, and its search for lower states, in the DFT code (65 atoms): 1,327 s on 16 vCPUs (Intel Xeon).", "RPBE relaxation of a bulk metal in the DFT code (1 atoms): 9 s on 8 vCPUs (AMD EPYC).", "RPBE relaxation of a clean slab, 2 runs (64 atoms): 37 to 420 s each on 16 vCPUs (AMD EPYC).", "RPBE single point of a clean slab, with the search for lower states, in the DFT code (64 atoms): 1,485 s on 16 vCPUs (Intel Xeon).", "RPBE states of a free atom in the DFT code (1 atoms): 16 s on 8 vCPUs (AMD EPYC).", "RPBE points that settle a minimum, and its search for lower states, in the DFT code (65 atoms): 623 s on 16 vCPUs (AMD EPYC)."]}